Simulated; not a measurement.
{"formula": "ScN", "space_group": "Fm-3m", "property": "relaxed structure and ground state", "method": {"name": "HSEsol", "program": "dft", "in_general": "The crystal is relaxed with density functional theory in a plane-wave PAW code, using HSEsol, a hybrid of PBEsol with a quarter of exact exchange at short range, with spin. DFT starts from a learned potential's guess (PET-MAD or PET-OMat) where that lies near the starting structure, and from the starting structure too where the guess goes far. A few collinear magnetic orders are tried wherever a moment survives, and the relaxation keeps the starting symmetry unless such an order lowers it. All this is at 0 K, for perfectly ordered crystals, without zero-point energy, spin–orbit coupling, a Hubbard U or long-range dispersion forces. Here r²SCAN relaxes each crystal first and searches its magnetic orders. HSEsol then relaxes it again on a coarser k-mesh, and its energy is corrected to the usual mesh by the change that r²SCAN shows between the two. In HSE06, where we tested it, that leaves an error of about 2 meV per atom in an insulator, and up to 20 in a metal. Where both functionals give a crystal no moments and a gap of over 0.15 eV, and r²SCAN shows that the coarser mesh displaces its structure, that is corrected in the same way.", "caveats": ["HSEsol keeps HSE06's screening length, which HSE06's authors chose partly by its agreement with 13 solids' measured band gaps, and this crystal may have been among them."]}, "structure": {"cell": {"a": 4.46}, "sites": [["Sc", "4a", 0, 0, 0], ["N", "4b", 0.5, 0.5, 0.5]], "relaxed_in": "HSEsol", "starting_structure": "a measured one from the Crystallography Open Database", "before_relaxation": {"space_group": "Fm-3m", "cell": {"a": 4.5}, "sites": [["Sc", "4a", 0, 0, 0], ["N", "4b", 0.5, 0.5, 0.5]]}}, "values": {"volume_Å3_per_atom": 11.09, "density_g_per_cm3": 4.42, "formation_energy_eV_per_atom": -2.21, "band_gap_eV": 0.79, "least_direct_gap_eV": 1.88, "magnetic_order": "none"}, "measured": ["Measured at an unlisted temperature: a = 4.500 Å (Schuster and Bauer, Journal of the Less-Common Metals 109, 345, 1985; COD 1539297). The relaxed volume is 2.6% smaller."], "notes_on_the_results": {"notes": ["Relaxed ScN: space group Fm-3m, 2 atoms in the primitive cell, 11.09 Å³ per atom, 4.42 g/cm³", "Neighbours: Sc has 6 N at 2.23 Å and 12 Sc at 3.15 Å [ScN₆ octahedron]. N has 6 Sc at 2.23 Å.", "Formation energy: −2.210 eV per atom, from hcp Sc (space group P6_3/mmc, ferromagnetic in the lowest state that our search found in HSEsol, unlike the real metal) and N₂ molecules.", "Magnetism: no moments.", "r²SCAN had relaxed the crystal to 11.38 Å³ per atom.", "Band gap (HSEsol): 0.79 eV, indirect, from Γ to X. The least direct gap is 1.88 eV, at X. On this structure r²SCAN's gap is 0.28 eV, and its least direct gap is 1.24 eV."]}, "run_times": {"this_calculation": ["r²SCAN single point, 7 runs (2 atoms): from 2 s (7×7×7 k-mesh, spin-polarised) to 2 s (7×7×7 k-mesh) on 4 vCPUs (AMD EPYC), summing to 14 s.", "r²SCAN relaxation (2 atoms, 9×9×9 k-mesh, 4 steps): 2 s on 4 vCPUs (AMD EPYC).", "HSEsol relaxation (2 atoms, 7×7×7 k-mesh, 4 steps): 11 s on 16 vCPUs (AMD EPYC).", "r²SCAN single point with band energies, 2 runs (2 atoms, 10×10×10 k-mesh): 2 s (bands at 12 k-points) and 3 s (bands at 177 k-points) on 4 vCPUs (AMD EPYC).", "HSEsol single point with band energies (2 atoms, 9×9×9 k-mesh, bands at 1 k-point): 7 s on 16 vCPUs (Intel Xeon).", "Together these used 6.2 vCPU-minutes."]}}